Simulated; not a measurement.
{"formula": "LaSbO4", "space_group": "P2_1/c", "property": "point defect", "of": {"defect": "Mg on La's site"}, "method": {"name": "r²SCAN supercell at one k-point, searched from several starting structures in PBEsol, corrected for its size, and set against HSE06's band edges", "program": "VASP 6.6.1, with our DFT code for the band edges and the permittivity, and pydefect 0.10.1 for the correction", "known_error": "Twenty-four acceptors' levels were 0.26 eV from measured ones on average, and mostly too deep; formation energies were 0.5 eV off for Schottky and Frenkel pairs, nearly all in halides, and a like calculation of neutral oxygen vacancies was 0.8 eV off."}, "notes": ["Charges from +3 to −1 were calculated, in a supercell of 96 atoms whose images lie 10.8 Å apart. There, at one mean-value k-point, away from Γ, VASP relaxed 16 defect structures with PBEsol, and then, with r²SCAN, the best at each charge that the defect held. A relaxation stops, often at its first step in the second functional, once it is predicted to gain under 4 meV more in the first or 8 meV in the second, and that gain is counted. One that runs out of steps may have up to 50 meV left. The size correction (after Kumagai and Oba) uses a static permittivity of 12.4 to 18.3 by axis.", "Only the nearest neighbours are listed, so longer bonds may be left out.", "The remaining notes are on the crystal's structure and ground state.", "The gap in r²SCAN is typically 20 to 30% too narrow, by our tests."], "caution": "Some of these results are doubtful; see the notes after them.", "structure": {"cell": {"a": 5.421, "b": 5.095, "c": 13.672, "beta": 109.52}, "sites": [["La", "4e", 0.1553, 0.1994, 0.1638], ["Sb", "4e", 0.4189, 0.2485, 0.4306], ["O", "4e", 0.0877, 0.1244, 0.333], ["O", "4e", 0.2563, 0.5638, 0.4722], ["O", "4e", 0.3632, 0.0714, 0.5552], ["O", "4e", 0.4948, 0.1045, 0.8136]], "relaxed_in": "r²SCAN", "starting_structure": "a calculated one from the Materials Project"}, "values": {"stable_charges": null, "transition_levels": null, "formation_energy_with_fermi_level_at_valence_band_top_eV": null, "formation_energy_with_fermi_level_in_mid_gap_eV": null}, "ground_state": {"method": "r²SCAN", "program": "our DFT code", "energy_above_hull_meV_per_atom": 0, "magnetic_order": "none"}, "notes_on_the_results": {"notes": ["The band edges are HSE06's, by our DFT code, 5.0 eV apart. Aligned by the mean electrostatic potential, HSE06's valence-band top lies 0.78 eV below r²SCAN's, and its conduction-band bottom 0.34 eV above r²SCAN's, whose gap is 3.84 eV with the supercell's settings. These values leave out spin–orbit coupling, which hardly changes the ground state's gap. Unless it is said below, a deep level stays put while those edges move, so its depth changes by that edge's shift.", "The defect's levels aren't settled, since at a charge of 0 a run didn't finish or didn't settle.", "The study goes on without counting those runs of the defect, so none of the numbers below is settled. As the Fermi level rises through the gap, the defect's charge goes from +2 to 0, then −1. (+2/0) lies 0.68 eV above the valence-band top and 4.28 eV below the conduction-band bottom. It takes more than one electron at once (negative U), and there the charge +1 lies 0.14 eV higher. (0/−1) lies 1.18 eV above the valence-band top and 3.78 eV below the conduction-band bottom. A missing state could only deepen the acceptor level.", "At a charge of −1, it has 5 O at 2.04 to 2.56 Å, where La had 6 O at 2.39 to 2.54 Å (of which 1 O is now 2.81 Å away), and lies 0.5 Å off the site. At a charge of 0, with one unpaired electron and 81% of the atoms' spin on one O, it has 6 O at 2.08 to 2.61 Å, where La had 6 O at 2.39 to 2.54 Å, and lies 0.5 Å off the site. At a charge of +2, with one unpaired electron and 91% of the atoms' spin on two O, it has 6 O at 2.01 to 2.59 Å, where La had 6 O at 2.39 to 2.54 Å, and lies 0.7 Å off the site, and one O atom has moved 1.3 Å off its site, and two O have formed a bond of 1.53 Å.", "Formation energy, not settled: 1.84 eV with the Fermi level in mid-gap (1.78 eV at the valence-band top and −0.64 eV at the conduction-band bottom), under the conditions of growth that favour the defect most, with chemical potentials, counted from the elements at 0 K, of −5.18 eV for Mg and −8.18 eV for La, in equilibrium with O₂ gas at 1000 K and 1 bar, solid MgSb₂O₆ from the Materials Project and solid La₃Mg₂Sb₃O₁₄ from our own calculations. Where the energy is below zero, the defect would form until it had moved the Fermi level.", "At a charge of 0 the defect can capture an electron from the conduction-band bottom, which frees 3.78 eV. Its luminescence isn't settled, since its levels aren't, so these numbers are only for information. The atoms then move, by 4.2 amu^½ Å in mass-weighted distance, and give 1.35 eV to phonons, so the emission peaks at 2.43 eV. Of that relaxation, 0.36 eV is the correction for the cell's size, mostly for the ions' polarisation beyond it. The motion and its forces are only those within the cell. By the forces that set off that motion, the phonons' mean energy is 53 meV, and so the Huang–Rhys factor is 25. That makes the band 0.63 eV wide at half its height in the cold, and 0.72 eV at 300 K. The two states' parabolas cross 1.1 eV up, which is the classical barrier to capture without light. Any error in HSE06's gap passes into these energies.", "At a charge of 0 at least one starting structure didn't settle, or rearranged the whole cell, and is left out.", "The remaining notes are on the crystal's structure and ground state.", "Only estimates put some other structures of this formula higher, so one may still be lower. They rest partly on a stored DFT result in ABINIT's r²SCAN, shifted by a fit to the scale of our DFT code's r²SCAN, and partly on a structure that a learned potential relaxed, and DFT didn't."]}, "run_times": {"this_property": ["Our DFT code, r²SCAN single point (24 atoms, 32 k-points): 17 s on 4 vCPUs (AMD EPYC).", "Our DFT code, HSE06 single point (24 atoms, 18 k-points): 1.7 min on 16 vCPUs (AMD EPYC).", "Our DFT code, r²SCAN single point with band energies (24 atoms, 60 k-points, bands at 4 k-points): 11 s on 16 vCPUs (AMD EPYC).", "Our DFT code, r²SCAN DFPT Γ-point phonons, permittivity and Born charges with their ground state (24 atoms, 32 k-points, further k-points of its own for the field's response): 80 s on 16 vCPUs (AMD EPYC).", "pydefect, finite-size charge corrections, 18 runs: 2 to 3 s each on 4 vCPUs (AMD EPYC), summing to 49 s.", "Its runs, timed or not, include those on the perfect crystal, and any on an element, but not those behind its hull of competing phases."]}}